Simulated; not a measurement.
{"material": "amorphous Hf₄₆Al₃₀Si₂₄ oxide", "nominal_atomic_percent": {"Al": 10.53, "Hf": 16.14, "O": 64.91, "Si": 8.42}, "how_its_cells_were_made": "The learned potential PET-MAD-S 1.6 cooled 6 melts of about 99 atoms (starting temperature 3900 to 4500 K) at 86 to 99 K/ps, with its pressure corrected to DFT's, to 45% of their starting temperature, and then to 300 K in a few ps. VASP, in r²SCAN+rVV10 without spin, then relaxed each glass's atoms and volume at 0 K. Springs kept the hot anions from pairing. So fast a quench leaves more disorder than a real glass has, and the composition may really crystallise or unmix.", "cell": "Number 3 of 6. One cell's values scatter about the glass's.", "atoms_in_the_cell": {"Al": 12, "Hf": 16, "O": 66, "Si": 8}, "structure": {"method": "A learned potential's quench, last relaxed in r²SCAN+rVV10 by our DFT code.", "cubic_cell_side_angstrom": 10.759, "positions_angstrom": {"Al": [[1.67, 0.3, 0.21], [9.01, 7.67, 7.76], [1.7, 3.51, 0.37], [7.75, 2.28, 7.24], [2.85, 9.37, 5.58], [3.92, 1.3, 1.54], [10.49, 2.99, 8.44], [2.62, 6.53, 0.28], [10.33, 4.94, 0.25], [0.65, 7.18, 9.31], [7.67, 5.42, 0.26], [8.46, 4.43, 2.97]], "Hf": [[6.15, 7.91, 6.66], [8.46, 1.77, 3.79], [3.23, 1.83, 4.98], [0.83, 4.38, 3.59], [5.97, 7.63, 9.71], [9.17, 7.2, 4.2], [4.03, 6.62, 4.43], [6.41, 4.33, 5.3], [5.98, 0.27, 9.48], [4.37, 2.45, 7.74], [8.48, 10.09, 5.8], [3.14, 6.14, 7.81], [9.63, 10.61, 8.89], [5.4, 10.21, 4.21], [4.85, 4.22, 10.39], [4.2, 9.09, 1.09]], "O": [[0.17, 10.4, 2.6], [8.18, 7.83, 5.93], [9.97, 8.1, 9.23], [0.34, 3.84, 7.03], [1.91, 10.12, 9.55], [10.74, 5.72, 5.14], [4.42, 1.08, 3.28], [9.58, 9.3, 7.27], [7.94, 0.4, 9.77], [6.24, 1.6, 7.78], [6.59, 5.07, 9.6], [2.42, 7.23, 9.4], [8.6, 0.74, 7.17], [2.37, 7.8, 1.56], [8.88, 9.42, 1.14], [7.82, 7.89, 2.88], [2.95, 4.76, 0.22], [2.79, 10.49, 1.47], [10.66, 0.19, 0.15], [5.05, 0.34, 0.58], [10.04, 9.05, 4.64], [5.79, 6.28, 5.48], [4.45, 8.35, 5.45], [4.62, 3.04, 1.55], [9.86, 0.73, 4.77], [8.92, 4.97, 1.42], [9.29, 5.83, 7.32], [0.66, 4.17, 1.62], [3.06, 5.82, 5.88], [5.06, 2.45, 9.76], [4.46, 6.94, 0.27], [2.4, 1.93, 0.52], [6.51, 9.17, 8.49], [2.68, 2.12, 6.81], [8.95, 1.26, 1.93], [7.31, 0.17, 3.96], [8.98, 5.28, 9.78], [7.73, 2.71, 5.5], [2.73, 9.02, 7.32], [1.94, 2.9, 3.91], [0.69, 6.28, 0.06], [7.45, 6.88, 8.26], [4.99, 4.82, 3.61], [4.86, 7.05, 8.04], [2.34, 5.85, 3.21], [4.07, 0.44, 8.36], [0.39, 3.68, 9.95], [6.22, 4.88, 1.23], [0.03, 1.32, 8.53], [4.86, 8.77, 2.94], [7.01, 3.31, 3.06], [1.59, 10.56, 4.92], [8.71, 3.38, 8.28], [6.9, 4.51, 7.18], [6.5, 9.75, 5.91], [4.86, 2.98, 5.71], [7.64, 7.15, 0.3], [3.88, 4.4, 8.47], [3.99, 0.01, 5.51], [4.33, 9.16, 9.69], [2.3, 8.12, 4.24], [0.04, 7.07, 2.93], [0.95, 6.33, 7.67], [6.3, 9.01, 0.67], [8.01, 5.49, 4.24], [9.74, 3.46, 3.61]], "Si": [[3.2, 9.84, 8.64], [10.75, 5.36, 6.73], [0.18, 10.36, 4.22], [5.62, 3.96, 2.41], [1.63, 7.34, 2.96], [7.66, 8.4, 1.35], [7.98, 5.07, 8.36], [9.77, 10.72, 1.47]]}}, "density": {"method": "The volume that VASP's r²SCAN+rVV10 gave after the learned potential's quench.", "known_error": "It was 4% from the measured density (root mean square) in 45 oxide glasses and dense films.", "g_per_cm3": 5.95}, "thermal_conductivity": {"method": "Calculated by the harmonic theory of Allen and Feldman, in r²SCAN+rVV10 without spin, by our plane-wave PAW DFT code. That relaxed the cell's atoms again at its volume, to 0.003 eV/Å, and found its force constants by perturbation theory, at 500 eV and Γ. They were interpolated to 4×4×4 wavevectors, with the long-ranged forces of the Born charges. A mode's diffusivity sums its couplings to the others by the heat flux, and we gave that sum's delta function a Gaussian's standard deviation of 1.3 meV, which is four spacings of the lower half of the modes. The modes have Bose–Einstein statistics, and the structure is frozen at every temperature. Anharmonicity, the long free paths of sound waves, any electrons' heat and a film's interfaces are left out.", "known_error": "It usually reads low, and it failed its check on films. For about 55 bulk oxide glasses at room temperature, it gave a median 0.8 of the measured value, and 0.65 to 1.1 for eight in ten. About a quarter of those were measured as diffusivities, which we multiplied by our own heat capacities. For 19 oxide and nitride films the median was 0.8 too, but that range was 0.5 to 1.6, and it predicted the changes between one laboratory's films no better than assuming none. In–Zn and In–Ga–Zn oxides read 0.45 to 0.75, and no oxide of Hf or Zr could be checked. Other temperatures are nearly unchecked, and the cold values can be much lower still, as Si₃N₄'s was at 100 K.", "at_300_k_w_per_m_k": 0.769, "along_x_y_and_z_at_300_k_w_per_m_k": [0.761, 0.745, 0.8], "by_temperature_w_per_m_k": {"100 K": 0.336, "150 K": 0.49, "200 K": 0.61, "250 K": 0.701, "300 K": 0.769, "400 K": 0.859, "500 K": 0.912, "600 K": 0.945}}, "dielectric_response": {"method": "Perturbation theory in r²SCAN+rVV10 by our DFT code, on a shifted 2×2×2 mesh, with the ions' part from the harmonic modes at Γ. One soft mode can dominate that part in a cell.", "known_error": "These weren't themselves checked against measurements. In 356 oxide cells both constants were a median 2% above those of a method in VASP, whose static constant erred by about 25% against measured oxides. That one was 1.6 to 1.8 times too high for five of nine films with much La or Zr, and only 0.4 to 0.6 of the four highest measured constants, those of Nb₂O₅, SrTa₂O₆, LaLuO₃ and a bismuth borate.", "electronic_dielectric_constant": 3.35, "static_dielectric_constant": 10.6, "mean_born_charges_e": {"Al": 2.87, "Hf": 4.63, "O": -2.07, "Si": 3.49}}, "run_times": ["r²SCAN+rVV10 relaxation, perturbation theory with a field and Allen–Feldman sums in our DFT code (102 atoms): 708 s on 16 vCPUs (AMD EPYC)."]}